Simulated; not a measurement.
{"formula": "Cu2AsO4", "space_group": "P-1", "property": "orbital make-up of the electronic states", "method": {"name": "r²SCAN+U (U = 3 eV on Cu), with Löwdin's projections of the states", "program": "our DFT code", "known_error": "In our tests on eleven compounds of Cr to Ni, VASP's U, which acts on other orbitals than our DFT code's, gave the d states 1 to 9 points more of the valence edge, in one made the lowest empty state another band's, and moved the d states' centre up by up to 0.4 eV and the anion's p down by up to 0.6 in the five where those were compared, while another choice of orbitals often changes a share by 10 to 60% of itself."}, "notes": ["Our DFT code projects the states on free atoms' orbitals, made orthogonal by Löwdin's method, and our own script averages over energy, so counts and shares are approximate.", "A shell's centre is the mean energy of the middle 80% of its filled states, over all its element's atoms, and its marks are the means around their 10% and 90% points. Its count includes its share of the bonds, so a formally empty shell has one too.", "What a shell has below the lowest energy that is counted, as in the 2s bands of N, O and F, is left out, so its count can be short.", "Energies are from the valence-band top, and states are counted down to −12 eV, or −17 for As 4s. A shell may have gaps between its marks, so its centre is a mean and needn't be a level. Weight in a distant band can pull a mark far out, and the centre too.", "The U lowers the filled states of the shell that it acts on and raises the empty ones, so these figures depend on its size.", "The shares of the highest filled and the lowest empty state are means over any states that are degenerate with them. Those within 0.3 eV can differ, since a flatter band nearby can outweigh that state.", "The rest of the states lies in shells that aren't named, such as most elements' outer s, or in no orbital, as between the atoms. Most metals' empty p shells aren't projected on, so their neighbours' counts and shares take in part of that weight.", "The remaining notes are on the crystal's structure and ground state.", "In our tests on ten oxides and oxychlorides of divalent Cu, the gap in r²SCAN with a U missed measured ones by 0.4 eV on average, and was from 1.0 too narrow to 0.4 too wide.", "r²SCAN+U can choose the wrong magnetic order, or give one to a crystal that really has none."], "caution": "The crystal's structure or ground state is in some doubt; see the notes after the results.", "structure": {"cell": {"a": 6.138, "b": 6.31, "c": 9.636, "alpha": 74.97, "beta": 84.39, "gamma": 78.72}, "sites": [["Cu", "2i", 0.0159, 0.118, 0.2305], ["Cu", "2i", 0.1927, 0.3497, 0.4397], ["Cu", "2i", 0.4505, 0.6088, 0.8665], ["Cu", "2i", 0.4516, 0.1608, 0.8588], ["As", "2i", 0.1069, 0.7049, 0.1149], ["As", "2i", 0.2922, 0.8038, 0.4953], ["O", "2i", 0.1188, 0.6527, 0.4529], ["O", "2i", 0.152, 0.2422, 0.8211], ["O", "2i", 0.146, 0.7016, 0.9378], ["O", "2i", 0.1886, 0.0686, 0.398], ["O", "2i", 0.2339, 0.9154, 0.1364], ["O", "2i", 0.2456, 0.4542, 0.2062], ["O", "2i", 0.2658, 0.7907, 0.6727], ["O", "2i", 0.4475, 0.2648, 0.5645]], "relaxed_in": "r²SCAN+U (U = 3 eV on Cu)", "starting_structure": "a guess, made by putting other elements into another crystal's structure, and relaxing or resizing it with learned potentials"}, "values": {"filled_shells": {"Cu 3d": {"electrons_per_atom": 9.5, "centre_eV": -3.1, "lower_mark_eV": -6.0, "upper_mark_eV": -1.2}, "As 4s": {"electrons_per_atom": 0.5, "centre_eV": -10.4, "lower_mark_eV": -10.7, "upper_mark_eV": -7.3}, "As 4p": {"electrons_per_atom": 1.2, "centre_eV": -6.56, "lower_mark_eV": -7.8, "upper_mark_eV": -3.4}, "O 2p": {"electrons_per_atom": 5.0, "centre_eV": -4.48, "lower_mark_eV": -7.9, "upper_mark_eV": -1.9}}, "shares_within_0.3_eV_of_the_valence_band_top_percent": {"Cu 3d": 72, "O 2p": 21, "As 4p": 1, "the rest": 7}, "shares_within_0.3_eV_of_the_conduction_band_bottom_percent": {"Cu 3d": 69, "O 2p": 24, "As 4p": 1, "As 4s": 1, "the rest": 6}, "shares_of_the_highest_filled_state_percent": {"Cu 3d": 71, "O 2p": 22, "the rest": 6}, "shares_of_the_lowest_empty_state_percent": {"Cu 3d": 68, "O 2p": 24, "As 4p": 2, "As 4s": 1, "the rest": 6}}, "ground_state": {"method": "r²SCAN+U", "program": "our DFT code", "energy_above_hull_meV_per_atom": 27, "magnetic_order": "antiferromagnetic"}, "notes_on_the_results": {"notes": ["The remaining notes are on the crystal's structure and ground state.", "The crystal's relaxation moved far from the starting structure.", "The electrons with a U may settle in several states, and this is the lowest that a search found in this cell."]}, "run_times": {"this_property": ["Our DFT code, r²SCAN+U single point with density of states (56 atoms, 4×4×4 k-mesh, 288-point k-mesh for the density of states, spin-polarised): 21 min on 16 vCPUs (AMD EPYC)."]}}